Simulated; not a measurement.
{"formula": "V3Mo3B4", "space_group": "Amm2", "property": "relaxed structure and formation energy", "method": {"name": "r²SCAN", "program": "dft", "known_error": "On alloys and other crystals with few anions or none in our tests, it missed measured formation enthalpies by 0.05 eV per atom and volumes by 1.5% on average. Its competing phases and elements may have used any of our builds. Put on one zero, their energies agreed within 0.13 meV per atom in nine of ten, but about one magnetic run in fifty ended in another state."}, "notes": ["A learned potential took the relaxation's first steps, and DFT finished it. No distortion of lower symmetry was looked for, except any that an order of spins or orbitals brings, so the crystal may be unstable against one.", "The hull is built from a list of measured and predicted phases of these elements, in the same method. Most of those were relaxed by a learned potential and then loosely by DFT, which in a few left the potential's cell as it was.", "In our tests the cohesive energies of 22 transition metals missed by 0.4 eV per atom on average, and a compound carries its elements' errors in proportion.", "The states at the Fermi level are averaged over about 0.1 eV.", "A label such as V1 counts that element's sites, in the structure's order.", "The formation energy is relative to bcc V, bcc Mo and α-rhombohedral B.", "Our list of phases has no other structure of this formula, so none was compared."], "structure": {"cell": {"a": 3.096, "b": 8.244, "c": 8.263}, "sites": [["V", "2a", 0, 0, 0], ["V", "4e", 0.5, 0.2477, 0.0721], ["Mo", "2a", 0, 0, 0.6452], ["Mo", "4d", 0, 0.1789, 0.3217], ["B", "2b", 0.5, 0, 0.2052], ["B", "2b", 0.5, 0, 0.4343], ["B", "4e", 0.5, 0.1101, 0.8271]], "relaxed_in": "r²SCAN", "before_relaxation": {"source": "a calculated one from the Alexandria database", "space_group": "Amm2", "cell": {"a": 3.11, "b": 8.28, "c": 8.304}, "sites": [["V", "2a", 0, 0, 0], ["V", "4e", 0.5, 0.2476, 0.0724], ["Mo", "2a", 0, 0, 0.6461], ["Mo", "4d", 0, 0.1792, 0.3222], ["B", "2b", 0.5, 0, 0.2056], ["B", "2b", 0.5, 0, 0.4348], ["B", "4e", 0.5, 0.1101, 0.8275]]}}, "values": {"formation_energy_eV_per_atom": -0.678, "energy_above_hull_meV_per_atom": 0, "cohesive_energy_eV_per_atom": 6.24, "band_gap_eV": 0.0, "states_at_fermi_level_per_eV_per_atom": 0.47, "unenhanced_sommerfeld_coefficient_mJ_per_K2_per_mol_of_atoms": 1.11, "density_g_per_cm3": 7.62, "volume_Å3_per_atom": 10.54, "magnetic_order": "none", "dimensions_of_bonding": 3, "is_polar": true, "nearest_neighbours_Å": {"B–B": 1.82, "V–B": 2.29, "Mo–B": 2.33}, "neighbours": {"V1": "6 B (4 at 2.29 and 2 at 2.30 Å), 6 V (4 at 2.63 and 2 at 3.10 Å) and 5 Mo (1 at 2.93, 2 at 3.03 and 2 at 3.04 Å)", "V2": "4 B (2 at 2.32, 1 at 2.37 and 1 at 2.41 Å), 4 V (2 at 2.63 and 2 at 3.10 Å) and 6 Mo (2 at 2.64, 2 at 2.65 and 2 at 2.66 Å)", "Mo1": "6 B (2 at 2.33 and 4 at 2.34 Å), 5 V (4 at 2.66 and 1 at 2.93 Å) and 6 Mo (2 at 3.02, 2 at 3.05 and 2 at 3.10 Å)", "Mo2": "6 B (4 at 2.33 and 2 at 2.34 Å), 6 V (4 at 2.64 to 2.65 and 2 at 3.03 to 3.04 Å) and 5 Mo at 2.95 to 3.10 Å", "B1 and B3": "1 B at 1.82 to 1.89 Å, 4 V at 2.29 to 2.41 Å and 4 Mo at 2.33 to 2.34 Å", "B2": "1 B at 1.89 Å, 6 Mo at 2.33 Å and 2 V at 2.37 Å"}, "lowest_mixture_of_other_formulas": [{"formula": "VMo2B2", "space_group": "P4/mbm", "share_of_atoms": 0.5, "formation_energy_eV_per_atom": -0.619, "structure_is_by_analogy": true}, {"formula": "VB", "space_group": "Cmcm", "share_of_atoms": 0.4, "formation_energy_eV_per_atom": -0.917, "structure_is_from": "the Materials Project"}, {"formula": "Mo", "share_of_atoms": 0.1}], "energy_above_that_mixture_meV_per_atom": -1}, "notes_on_the_results": {"notes": ["The relaxed crystal is itself among the listed phases, one from Alexandria.", "No lower state came from starting with parallel or opposed spins."]}, "run_times": {"relaxation_and_ground_state": ["The learned potential PET-OMat, first guess at the structure, which DFT may not use (10 atoms): 10 s on 4 vCPUs (AMD EPYC).", "r²SCAN single point, 7 runs (10 atoms): from 11 s (288 k-points, light settings) to 25 s (800 k-points) on 4 vCPUs (AMD EPYC), summing to 2.0 min.", "r²SCAN single point, 5 runs (spin-polarised, light settings): from 8 s (10 atoms, 288 k-points) to 15 s (20 atoms, 144 k-points) on 16 vCPUs (AMD EPYC), summing to 60 s.", "r²SCAN relaxation (10 atoms, 350 k-points, 6 steps): 11 s on 16 vCPUs (AMD EPYC).", "r²SCAN single point with band energies (10 atoms, 400 k-points, bands at 351 k-points): 12 s on 16 vCPUs (AMD EPYC).", "Together these used 31 vCPU-minutes."]}}